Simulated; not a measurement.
{"formula": "BaCu2F6", "space_group": "C2/m", "property": "orbital make-up of the electronic states", "method": {"name": "r²SCAN+U (U = 3 eV on Cu), with Löwdin's projections of the states", "program": "our DFT code", "known_error": "In our tests on eleven compounds of Cr to Ni, VASP's U, which acts on other orbitals than our DFT code's, gave the d states 1 to 9 points more of the valence edge, in one made the lowest empty state another band's, and moved the d states' centre up by up to 0.4 eV and the anion's p down by up to 0.6 in the five where those were compared, while another choice of orbitals often changes a share by 10 to 60% of itself."}, "notes": ["Our DFT code projects the states on free atoms' orbitals, made orthogonal by Löwdin's method, and our own script averages over energy, so counts and shares are approximate.", "A shell's centre is the mean energy of the middle 80% of its filled states, over all its element's atoms, and its marks are the means around their 10% and 90% points. Its count includes its share of the bonds, so a formally empty shell has one too.", "What a shell has below the lowest energy that is counted, as in the 2s bands of N, O and F, is left out, so its count can be short.", "Energies are from the valence-band top, and states are counted down to −12 eV, or −17 for Ba 5p. A shell may have gaps between its marks, so its centre is a mean and needn't be a level. Weight in a distant band can pull a mark far out, and the centre too.", "The U lowers the filled states of the shell that it acts on and raises the empty ones, so these figures depend on its size.", "The shares of the highest filled and the lowest empty state are means over any states that are degenerate with them. Those within 0.3 eV can differ, since a flatter band nearby can outweigh that state.", "The rest of the states lies in shells that aren't named, such as most elements' outer s, or in no orbital, as between the atoms. Most metals' empty p shells aren't projected on, so their neighbours' counts and shares take in part of that weight.", "The empty d shell of Ba is projected on for the shares, and not for the counts.", "The d shell of Ba is wide enough to take in part of the neighbours' states, so its weight in the filled states can be too high.", "These states are calculated without spin–orbit coupling, which would split Ba 5p.", "The remaining notes are on the crystal's structure and ground state.", "In our tests on five chlorides and bromides, the gap in r²SCAN with a U was up to 1.5 eV too narrow. We have tested no fluoride, whose gap may be several eV too narrow.", "r²SCAN+U can choose the wrong magnetic order, or give one to a crystal that really has none.", "With a U, an order of the d orbitals can distort a crystal far more than it really does."], "caution": "The crystal's structure or ground state is in some doubt; see the notes after the results.", "values": {"filled_shells": {"Ba 5p": {"electrons_per_atom": 6.0, "centre_eV": -9.81, "lower_mark_eV": -9.9, "upper_mark_eV": -8.5}, "Cu 3d": {"electrons_per_atom": 9.1, "centre_eV": -2.76, "lower_mark_eV": -5.2, "upper_mark_eV": -0.8}, "F 2p": {"electrons_per_atom": 5.8, "centre_eV": -2.85, "lower_mark_eV": -4.8, "upper_mark_eV": -1.2}}, "shares_within_0.3_eV_of_the_valence_band_top_percent": {"Cu 3d": 57, "F 2p": 40, "Ba 5d": 1, "the rest": 3}, "shares_within_0.3_eV_of_the_conduction_band_bottom_percent": {"Cu 3d": 79, "F 2p": 18, "Ba 5d": 1, "the rest": 3}, "shares_of_the_highest_filled_state_percent": {"Cu 3d": 54, "F 2p": 43, "Ba 5d": 1, "the rest": 2}, "shares_of_the_lowest_empty_state_percent": {"Cu 3d": 78, "F 2p": 17, "Ba 5d": 1, "the rest": 3}}, "structure": {"cell": {"a": 5.65, "b": 8.931, "c": 5.573, "beta": 93.96}, "sites": [["Ba", "2a", 0, 0, 0], ["Cu", "4h", 0, 0.3329, 0.5], ["F", "4i", 0.3821, 0, 0.3002], ["F", "8j", 0.1662, 0.1924, 0.7056]], "relaxed_in": "r²SCAN+U (U = 3 eV on Cu)", "starting_structure": "a calculated one from the Alexandria database"}, "ground_state": {"method": "r²SCAN+U", "program": "our DFT code", "energy_above_hull_meV_per_atom": 38, "magnetic_order": "antiferromagnetic"}, "notes_on_the_results": {"notes": ["The highest energy at which Ba 5p holds most of the states is −9.72 eV, and the next band begins 3.75 eV above that.", "The remaining notes are on the crystal's structure and ground state.", "The crystal's relaxation began in space group P-31m with 9 atoms in the primitive cell, and didn't keep that symmetry.", "The electrons with a U may settle in several states, and this is the lowest that a search found in this cell."]}, "run_times": {"this_property": ["Our DFT code, r²SCAN+U single point with density of states, 2 runs (18 atoms, 75 k-points, 700-point k-mesh for the density of states, spin-polarised): 88 s to 1.9 min each on 16 vCPUs (AMD EPYC).", "Of these, the runs added for the analysis of the shells (methods run: r²SCAN+U) used 30 vCPU-minutes.", "Of these, the runs added for the analysis of the band edges (methods run: r²SCAN+U) used 23 vCPU-minutes.", "A calculation may also rest on runs that weren't added for it."]}}